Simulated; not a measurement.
{"formula": "Mg2Pt3In", "space_group": "P-3m1", "property": "optical response and colour of a metal", "method": {"name": "r²SCAN", "program": "dft", "known_error": "In our tests on 21 metals, its reflectance near 633 nm missed the measured one by 4 percentage points in the median, but by 19 to 28 in copper, TiN and AuAl₂, and in an earlier test by 38 in VN."}, "notes": ["The spectrum is that of independent particles, without local fields or spin–orbit coupling. The free electrons' damping isn't calculated, but taken as 0.1 eV. The transitions between bands are smeared by 0.1 eV, and their lifetimes, which would smooth peaks and dips, are left out.", "A reflectance is a flat surface's at normal incidence, and the colour is that of its mirror reflection in daylight. They and ε are means over polarisations. The film is free-standing and has that mean ε, and the sunlight is AM1.5G. The sphere is far smaller than the wavelength, and a value for a range is a mean over photon energy. The dip is the lowest clear local minimum from 390 to 750 nm, and its place is only rough.", "The lowest plasmon is taken as the first energy at which ε₁ rises through zero with an ε₂ under 2, or under 5 if that zero is sharp. The strongest peak of energy loss can lie far higher. Over 8 eV ε₁ often grazes zero, so the plasmon can be many eV wide, and another zero could have counted. Its energy hasn't been tested against measurement."], "caution": "The crystal's structure or ground state is in some doubt; see the notes after the results.", "structure": {"cell": {"a": 4.514, "c": 5.537}, "sites": [["Mg", "2d", "1/3", "2/3", 0.1633], ["Pt", "1a", 0, 0, 0], ["Pt", "2d", "1/3", "2/3", 0.6733], ["In", "1b", 0, 0, 0.5]], "relaxed_in": "r²SCAN", "starting_structure": "a calculated one from the Alexandria database"}, "values": {"unscreened_plasma_energy_of_free_electrons_eV": 7.18, "polarisation_of_plasmon_and_onset": "none, as they are those of the mean ε", "lowest_plasmon_eV": 15.1, "interband_onset_eV": null, "reflectance_percent": {"450 nm": 55, "550 nm": 54, "633 nm": 64, "650 nm": 65}, "permittivity_at_633_nm": {"ε1": -8.3, "ε2": 11}, "dip_in_reflectance": {"wavelength_nm": 520, "reflectance_percent": 51}, "interband_ε2": {"0.5 eV": 72, "0.75 eV": 20, "1 eV": 9.7, "1.25 eV": 8.3, "1.5 eV": 9.2, "2 eV": 9.8, "3 eV": 8.5, "5 eV": 5.8}, "plasmonic_quality_−ε1/ε2_at_633_nm": 0.78, "colour_CIELAB": {"L*": 80, "a*": 6, "b*": 1, "C*": 6}, "sunlight_absorbed_by_an_opaque_piece_percent": 28, "daylight_through_a_10_nm_film_percent": 36, "width_of_hyperbolic_range_eV": 0.0, "absorption_of_a_small_sphere_in_water_um2_per_um3": {"400 to 700 nm": 24, "700 to 1350 nm": 4.0}, "mean_interband_ε2_from_800_to_2500_nm": 18}, "ground_state": {"method": "r²SCAN", "program": "dft", "energy_above_hull_meV_per_atom": 42, "magnetic_order": "none"}, "notes_on_the_results": {"notes": ["The free electrons' plasma energy is 7.18 eV (7.2 across c and 7.1 along c). The mean ε₁ first rises through zero at 5.99 eV, but with an ε₂ of 4.4 that is too damped to count as a plasmon. With such a loss a zero counts only if its width is under a fifth of its energy, and this one's width is more than that energy. The lowest zero that is sharp, or has little loss, is the plasmon at 15.10 eV.", "Up to 8 eV, the mean ε₂ of the transitions between bands has a local peak of 12 at 2.5 eV. It is already over 1 at 0.3 eV, the lowest energy that is looked at, so no onset is given. A clear window, in which it stays under 1 just above the plasmon, is looked for only where the plasmon lies under 5 eV.", "At 633 nm, depending on the polarisation, it reflects 63% across c and 65% along c, a contrast of 2 points.", "The absorption of a small sphere of it in water has no strong, clear peak between 0.5 and 5 eV, but rises to 70 μm² per μm³ by 5 eV. The sphere's plasmon needs ε₁ near −3.5 and a small ε₂.", "From 6.37 eV to 7.02 eV, ε₁ is negative for one polarisation and positive for another, and that is the widest of several such stretches. But to count as hyperbolic it has to be larger in size than ε₂ in both, and no such range is 0.05 eV wide. Within that stretch it comes nearest at 6.95 eV, where ε is 0.16 + 3.9i across c and −0.15 + 3.7i along c.", "The remaining notes are on the crystal's structure and ground state.", "Another structure of this formula, one from Alexandria in space group Cmmm, lies 35 meV per atom below the crystal."]}, "run_times": {"this_property": ["r²SCAN single point with independent-particle optics (6 atoms, 800 k-points, 91 bands, k·p interpolation between the k-points): 78 s on 4 vCPUs (Intel Xeon)."]}}